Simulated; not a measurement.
{"formula": "Tl2PbMo2O8", "space_group": "R-3m", "property": "Seebeck coefficient against doping and temperature", "of": {"carriers": "holes"}, "method": {"name": "Boltzmann equation at a constant relaxation time, on r²SCAN's bands with spin–orbit coupling", "program": "The DFT code and BoltzTraP2 26.3.1", "known_error": "In our only tests with gaps over 1 eV in r²SCAN, on three oxides and TiCoSb, whose gaps reach 2.2 eV, it fell short of all 14 measured coefficients, typically by a third."}, "notes": ["BoltzTraP2 interpolated the bands from 146 k-points that symmetry leaves distinct, and misses further points near the edges by about 1 meV.", "Each mass is that of one parabolic band with as many holes and the same conductivity or Seebeck coefficient.", "The values without an axis are for grains of all orientations side by side.", "While one sign of carrier conducts, the coefficient depends on how the relaxation time changes with energy, and not on its length. The second set of values has scattering in proportion to the density of states, which in doped crystals missed measurements by more, nearly always falling short, and sometimes had the wrong sign.", "Doping only moves the Fermi level in the static crystal's bands, which is crude at 10²¹ per cm³. Phonon drag and polarons are left out, and whether the crystal can be so doped or so heated isn't calculated.", "The remaining notes are on the crystal's structure and ground state.", "In a wide-gap oxide of Ti, V, Nb, Ta, Mo or W, the gap in r²SCAN is typically 0 to 15% below the measured edge of absorption, by our tests.", "With spin–orbit coupling a gap in r²SCAN is usually too narrow, so it needn't be nearer the real one than the gap without."], "caution": "Some of these results are doubtful; see the notes after them.", "values": {"net_doping_per_cm3": [1e+18, 1e+19, 1e+20, 1e+21], "seebeck_coefficient_microvolt_per_K": {"300 K": [732, 534, 338, 150], "600 K": [790, 591, 393, 194], "900 K": [818, 620, 422, 222]}, "seebeck_coefficient_with_scattering_by_density_of_states_microvolt_per_K": {"300 K": [634, 437, 250, 112], "600 K": [764, 566, 370, 190], "900 K": [827, 629, 431, 241]}, "seebeck_coefficient_by_axis_microvolt_per_K": {"a": {"300 K": [730, 531, 335, 149], "600 K": [787, 589, 390, 191], "900 K": [813, 614, 416, 216]}, "c": {"300 K": [745, 547, 349, 153], "600 K": [799, 601, 403, 204], "900 K": [838, 640, 442, 245]}}, "conductivity_over_relaxation_time_1e18_per_ohm_m_s": {"300 K": [0.013, 0.13, 1.3, 11], "600 K": [0.0096, 0.096, 0.95, 8.9], "900 K": [0.0079, 0.079, 0.79, 7.5]}, "conductivity_over_relaxation_time_by_axis_1e18_per_ohm_m_s": {"a": {"300 K": [0.016, 0.16, 1.5, 14], "600 K": [0.012, 0.12, 1.1, 11], "900 K": [0.0093, 0.093, 0.93, 8.7]}, "c": {"300 K": [0.0071, 0.071, 0.71, 6.8], "600 K": [0.0058, 0.058, 0.57, 5.4], "900 K": [0.0051, 0.051, 0.51, 4.9]}}, "fermi_level_below_the_valence_band_top_eV": {"300 K": [-0.15, -0.09, -0.03, 0.05], "600 K": [-0.36, -0.24, -0.12, 0.01], "900 K": [-0.59, -0.41, -0.23, -0.04]}, "conductivity_mass_in_electron_masses": {"300 K": [2.2, 2.2, 2.2, 2.5], "600 K": [2.9, 2.9, 3.0, 3.2], "900 K": [3.6, 3.6, 3.6, 3.8]}, "seebeck_mass_in_electron_masses": {"300 K": [6.4, 6.4, 6.4, 6.1], "600 K": [5.0, 4.9, 4.9, 4.6], "900 K": [4.1, 4.1, 4.1, 3.9]}, "highest_power_factor_over_relaxation_time_1e10_W_per_m_K2_s": {"300 K": 26, "600 K": 33, "900 K": 37}, "doping_at_that_power_factor_per_cm3": {"300 K": 8e+20, "600 K": 1e+21, "900 K": 1e+21}, "seebeck_coefficient_at_that_power_factor_microvolt_per_K": {"300 K": 171, "600 K": 194, "900 K": 222}, "gap_of_these_bands_eV": 3.19}, "structure": {"cell": {"a": 6.05, "c": 21.601}, "sites": [["Tl", "6c", 0, 0, 0.1922], ["Pb", "3a", 0, 0, 0], ["Mo", "6c", 0, 0, 0.3948], ["O", "6c", 0, 0, 0.314], ["O", "18h", 0.1612, 0.8388, 0.5794]], "relaxed_in": "r²SCAN", "starting_structure": "a calculated one from the Materials Cloud three-dimensional crystals database, as copied in the data set Massive Atomic Diversity"}, "ground_state": {"method": "r²SCAN", "program": "dft", "energy_above_hull_meV_per_atom": 25, "magnetic_order": "none"}, "notes_on_the_results": {"notes": ["The bands have a gap of 3.19 eV, against a gap of 3.60 eV without spin–orbit coupling.", "Within 0.3 eV of their top, the valence bands have maxima at the zone-boundary point k = (0, 0, 1.5) (one valley), at the zone-boundary point k = (0.5, 0, 0.5) (3 valleys, 0.02 eV lower) and at a point near k = (0.19, 0.19, 0) (2 valleys, 0.23 eV lower). Here k is in the reciprocal axes of the conventional cell. Valleys with a barrier of under 15 meV between them count as one.", "The highest power factor is sought among the dopings of 10¹⁷ to 10²¹ per cm³ that give the coefficient the carriers' own sign, and leave the Fermi level within 0.5 eV of the gap. At 600 and 900 K it is still rising at one of those limits."]}, "run_times": {"this_property": ["r²SCAN+SOC single point with band energies, 2 runs (13 atoms, 50 k-points): 9 s (bands at 28 k-points) and 31 s (bands at 142 k-points) on 16 vCPUs.", "BoltzTraP2, band interpolation and Boltzmann transport (13 atoms, 13 bands, 146 irreducible k-points): 5 s on 4 vCPUs (Intel Xeon).", "BoltzTraP2, band interpolation and search for valleys (13 atoms, 13 bands, 146 irreducible k-points): 2 s on 4 vCPUs (Intel Xeon).", "Together these used 11 vCPU-minutes."]}}